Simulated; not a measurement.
{"step": "SiOC(CH3)(CHC(CH3)(O))* → acac* + Si*", "abbreviations": {"acac": "acetylacetonate, C5H7O2"}, "face": "NiSi(010)", "about": "Part of a network of reactions for the thermal atomic layer deposition of NiSi on itself. The slab was cut from the crystal at rev-vdW-DF2's lattice (a = 5.156, b = 3.364, c = 5.600 Å), and is 6.7 Å thick, with its lowest 40% of atoms held and Ni and Si outermost. In rev-vdW-DF2 its surface energy is 16% above that of the lowest face that was tried, (111), at chemical potentials midway between those of the film's equilibria with its two neighbouring solids. In rev-vdW-DF2's tests of this slab with Cl, CO and an adatom, a finer k-mesh than the energies' moved an energy of adsorption by up to 0.01 eV (0.9%), a wider cell (where the site was the same) by 0.05 eV (3.9%), and more held layers by 0.03 eV (2.3%), where the percentages are of those energies' mean size. Large adsorbates in the wide cell also shift the top atoms sideways, by up to 0.5 Å, which those tests don't cover. ", "method": "Plane-wave PAW DFT in our DFT code. rev-vdW-DF2 made the structures and vibrations, from starts that learned potentials proposed, and r²SCAN+rVV10, optB88-vdW and RPBE are single points on those structures. optB88-vdW is close kin to rev-vdW-DF2, so their agreement shows little, and RPBE has no dispersion, so it binds large fragments too weakly. A star marks what is adsorbed. Each fragment is alone in its cell on a clean face, where a film that grows is crowded and rough. Energies are electronic, with no zero-point energy unless they say so. The slab is Ni40Si40, with its lowest 32 atoms held, in a cell of 1.16 nm² by 25 Å, with a dipole correction. Its k-mesh is 2×2 shifted for structures and 3×3 shifted for energies, which are extrapolated from a Gaussian smearing of 0.2 eV. Each energy had a search for lower electronic states. rev-vdW-DF2's also tested for a magnet, and the other methods have spin only where it found one. Wavenumbers are with the slab held still, so by the reduced mass the stretch of a bond to one of its atoms is too low, by up to about half where that atom is much the lighter. Reactants and products are each at their lowest found, and apart, from runs that aren't among those timed here. Atoms count as bonded within 1.22 times the sum of their covalent radii plus 0.1 Å, and hollows of different stacking aren't told apart.", "search": "The learned potential PET-MAD began 18 scans and 40 guesses with the bonds half made, and refined the lowest, which it also tried at 24 other places. Another learned potential climbed from 32 copies of the lowest tops. DFT tried 3 of the lowest paths, and a lower one may exist. Moves between sites and conformers are taken to be faster than the step. One calculator jumped between all these structures, which is the likely cause of any warning on its trajectory's energy.", "known_errors": ["Against 15 barriers of small molecules on Ru, Rh, Ir and NiAl, derived from measurements (three are those of functionals that match molecular beams, one of them RPBE), the mean absolute error was 0.41 eV (46% of the mean size) in rev-vdW-DF2, 0.50 (55%) in r²SCAN+rVV10, 0.35 (39%) in optB88-vdW and 0.16 (18%) in RPBE. On average rev-vdW-DF2 put the 7 from the gas 0.56 eV (77%) too low, the 5 splittings on the surface 0.29 eV (31%) too low and the 3 recombinations 0.28 eV (22%) too high. In rev-vdW-DF2, 29 differences between them of over 0.2 eV (0.87 on average) were 58% off, and 86% had the right sign. So rev-vdW-DF2 missed our pass mark (0.2 eV and 25%, with differences under 50% off and 85% right in sign). RPBE met it. Trends between faces are barely tested. No measured case had a halogen, a precursor or a large ligand, or was on Mo or a silicide.", "A random 162 steps were searched again on PET-MAD alone, about three times as hard and from another seed. In rev-vdW-DF2 its top was over 0.1 eV lower (about 14% of a typical barrier) in 24, and that much higher in 11. Only 10 of the lower ones were converged saddles that lead to the products, and those were at most 0.5 eV lower.", "As a test of the program alone, VASP made r²SCAN+rVV10 single points on the same structures for 1099 steps of smaller fragments without spin. Its barriers differed from our DFT code's by a mean 0.004 eV (0.6% of their mean size), and by at most 0.03."], "outcome": "The top is a saddle that was converged on DFT's forces, with a negative curvature along its mode. DFT relaxations from its two sides gave the structures before and after it. Those could stop at 0.05 eV/Å, so either may be a shelf and no true minimum.", "top_above_the_reactants_eV": {"rev-vdW-DF2": 0.9, "r²SCAN+rVV10": 0.99, "optB88-vdW": 0.99, "RPBE": 1.08, "range": "0.18 eV, 18% of their mean size (0.09 eV without RPBE)"}, "reaction_energy_eV": {"rev-vdW-DF2": -0.51, "r²SCAN+rVV10": -0.7, "optB88-vdW": -0.4, "RPBE": -0.3, "range": "0.40 eV, 84% of their mean size (0.30 eV without RPBE)", "signs": "agree"}, "rates": {"about": "By transition-state theory, at kT/h over the highest in free energy of the top and the two sides, with no tunnelling, diffusion or count of equivalent paths. Where two fragments meet, a constant is per site, and is to be multiplied by both coverages. The adsorbate's atoms vibrate harmonically on a rigid slab, with imaginary modes and those under 50 cm⁻¹ raised to that, which understates the entropy of what is loosely bound.", "°C": [200, 300, 400], "forward": {"rev-vdW-DF2_zero_point_change_to_the_top_eV": -0.04, "rev-vdW-DF2_prefactor_over_the_top_at_300_°C_per_s": "6.8e+12", "log10_rate_constant_per_s": {"rev-vdW-DF2": [3.6, 5.3, 6.4], "r²SCAN+rVV10": [2.7, 4.5, 5.8], "optB88-vdW": [2.7, 4.5, 5.8], "RPBE": [1.8, 3.8, 5.1], "range": [1.8, 1.5, 1.3], "range_without_RPBE": [0.9, 0.8, 0.6]}}, "backward": {"rev-vdW-DF2_zero_point_change_to_the_top_eV": -0.03, "rev-vdW-DF2_prefactor_over_the_top_at_300_°C_per_s": "2.6e+13", "log10_rate_constant_per_s": {"rev-vdW-DF2": [-1.3, 1.3, 3.1], "r²SCAN+rVV10": [-4.4, -1.2, 1.0], "optB88-vdW": [-1.0, 1.5, 3.3], "RPBE": [-0.9, 1.6, 3.4], "range": [3.5, 2.8, 2.4], "range_without_RPBE": [3.4, 2.7, 2.3]}}}, "in_rev-vdW-DF2": {"apart": {"SiOC(CH3)(CHC(CH3)(O))*": "C to 1 Si; O to 1 Si; Si to 2 Ni and 2 Si", "acac*": "C to 1 Ni and 1 Si; O to 1 Si (×2); C to 1 Ni; C to 1 Si", "Si*": "Si to 2 Ni and 3 Si"}, "along_the_path": {"before": {"eV_against_the_top_on_the_structures_mesh": -0.89, "parting_O14–Si15_Å": 1.7, "bonded": "C to 1 Si; O to 1 Si; Si to 2 Ni and 2 Si"}, "top": {"eV_against_the_top_on_the_structures_mesh": 0.0, "parting_O14–Si15_Å": 2.52, "bonded": "C to 1 Si; O to 1 Si; C to 1 Ni; Si to 2 Ni and 3 Si"}, "after": {"eV_against_the_top_on_the_structures_mesh": -0.82, "parting_O14–Si15_Å": 3.0, "bonded": "C to 1 Si; O to 1 Si (×2); C to 1 Ni; Si to 2 Ni and 1 Si"}}, "at_the_top": {"bonds_to_the_slab_Å": {"C5–Si(s)": [2.01], "O6–Si(s)": [1.7], "C7–Ni(s)": [2.13], "Si15–Ni(s)": [2.2, 2.73], "Si15–Si(s)": [2.36, 2.61, 2.87]}, "own_bonds_Å": {"C1–C5": 1.52, "C5–O6": 1.45, "C5–C7": 1.52, "C7–C9": 1.44, "C9–C10": 1.51, "C9–O14": 1.27}, "bader_charge_e": -1.36, "bader_charges_e": {"C1": 0.03, "C5": -0.09, "O6": -1.3, "C7": -0.18, "C9": 0.8, "C10": 0.0, "O14": -1.17, "Si15": 0.42}, "work_function_eV": {"clean": 5.01, "with_it": 4.64}, "d_band_centre_of_the_bonded_atoms_when_clean_eV": -1.77, "largest_move_of_a_slab_atom_Å": 0.25, "wavenumbers_cm-1": "70i 82 99 107 128 168 181 209 218 237 246 286 312 321 412 456 521 584 610 650 781 834 907 934 975 999 1041 1066 1129 1171 1332 1340 1350 1406 1416 1426 1428 1453 2928 2931 2937 2989 2994 3031 3035", "structure_Å": "C1 0.00 0.00 2.99; H2 0.46 -0.61 3.78; H3 -1.01 -0.40 2.79; H4 -0.09 1.04 3.33; C5 0.86 -0.07 1.73; O6 0.91 -1.46 1.32; C7 2.31 0.35 1.94; H8 2.85 -0.44 2.49; C9 2.57 1.65 2.48; C10 3.87 1.93 3.20; H11 4.34 2.83 2.77; H12 4.57 1.09 3.16; H13 3.63 2.17 4.25; O14 1.73 2.60 2.40; Si15 -0.05 3.75 1.04; Si(s) -0.09 0.83 0.20; Si(s) 1.96 -1.60 0.00; Ni(s) 3.45 0.16 0.15; Si(s) -0.93 4.17 -1.66; Si(s) 2.07 3.61 0.03; Si(s) -0.06 6.13 -0.04; Ni(s) -2.16 5.10 -0.04; Ni(s) -1.59 2.58 0.01"}}, "run_times": ["a search for a fragment's poses with the learned potential PET-MAD (95 atoms): 909 s on 16 vCPUs (AMD EPYC).", "a search for a step's saddles with the learned potential PET-MAD (95 atoms): 1,557 s on 16 vCPUs (AMD EPYC).", "rev-vdW-DF2 search for a saddle and its ends in our DFT code, with the learned potential PET-MAD choosing the steps, 2 runs (95 atoms): 585 to 914 s each on 16 vCPUs (AMD EPYC).", "rev-vdW-DF2 relaxation of a slab in our DFT code (80 atoms): 40 s on 16 vCPUs (Intel Xeon).", "rev-vdW-DF2 single point on a slab in our DFT code, with a search for lower electronic states, 3 runs (80 to 95 atoms): 38 to 708 s each on 16 vCPUs (Intel Xeon).", "r²SCAN+rVV10 single point on a slab in our DFT code, with a search for lower electronic states, 2 runs (80 to 95 atoms): 389 to 477 s each on 16 vCPUs (Intel Xeon).", "optB88-vdW single point on a slab in our DFT code, with a search for lower electronic states, 2 runs (80 to 95 atoms): 35 to 101 s each on 16 vCPUs (AMD EPYC).", "RPBE single point on a slab in our DFT code, with a search for lower electronic states, 2 runs (80 to 95 atoms): 28 to 69 s each on 16 vCPUs (AMD EPYC).", "searches for saddles and their ends with a learned potential, and not DFT (95 atoms): 30 s on one shared H100.", "rev-vdW-DF2 force constants of an adsorbate by finite differences in our DFT code, 3 runs (95 atoms): 502 to 877 s each on 16 vCPUs (AMD EPYC, Intel Xeon)."]}